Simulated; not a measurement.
{"formula": "Cu4AuZn8", "space_group": "I4/mmm", "property": "relaxed structure and formation energy", "method": {"name": "r²SCAN", "program": "dft", "known_error": "On alloys and other crystals with few anions or none in our tests, it missed measured formation enthalpies by 0.05 eV per atom and volumes by 1.5% on average. Its competing phases and elements may have used any of our builds. Put on one zero, their energies agreed within 0.13 meV per atom in nine of ten, but about one magnetic run in fifty ended in another state."}, "notes": ["A learned potential took the relaxation's first steps, and DFT finished it. No distortion of lower symmetry was looked for, except any that an order of spins or orbitals brings, so the crystal may be unstable against one.", "The values with spin–orbit coupling rest on a further run, with no atom moved. All the others leave it out.", "The hull is built from a list of measured and predicted phases of these elements, in the same method. Most of those were relaxed by a learned potential and then loosely by DFT, which in a few left the potential's cell as it was.", "In our tests the cohesive energies of 22 transition metals missed by 0.4 eV per atom on average, and a compound carries its elements' errors in proportion.", "The states at the Fermi level are averaged over about 0.1 eV.", "A label such as Zn1 counts that element's sites, in the structure's order.", "The formation energy is relative to fcc Cu, fcc Au and hcp Zn.", "Our list of phases has no other structure of this formula, so none was compared."], "values": {"formation_energy_eV_per_atom": -0.079, "energy_above_hull_meV_per_atom": 63, "cohesive_energy_eV_per_atom": 2.45, "band_gap_eV": 0.0, "states_at_fermi_level_per_eV_per_atom": 0.18, "unenhanced_sommerfeld_coefficient_mJ_per_K2_per_mol_of_atoms": 0.42, "density_g_per_cm3": 9.11, "volume_Å3_per_atom": 13.65, "magnetic_order": "none", "formation_energy_with_spin_orbit_eV_per_atom": -0.079, "band_gap_with_spin_orbit_eV": 0.0, "states_at_fermi_level_with_spin_orbit_per_eV_per_atom": 0.18, "dimensions_of_bonding": 3, "is_polar": false, "nearest_neighbours_Å": {"Cu–Cu": 2.47, "Cu–Zn": 2.47, "Au–Zn": 2.86}, "neighbours": {"Cu": "2 Cu at 2.47 Å, 8 Zn (4 at 2.47 and 4 at 2.56 Å) and 2 Au at 3.24 Å [distorted icosahedron]", "Au": "12 Zn (4 at 2.86 and 8 at 3.07 Å) and 8 Cu at 3.24 Å", "Zn1": "4 Cu at 2.56 Å, 9 Zn (5 at 2.67 to 2.78 and 4 at 3.15 Å) and 1 Au at 2.86 Å", "Zn2": "4 Cu at 2.47 Å, 6 Zn (2 at 2.58, 2 at 2.67 and 2 at 2.78 Å) and 2 Au at 3.07 Å [distorted icosahedron]"}, "lowest_mixture_of_other_formulas": [{"formula": "Cu5Zn8", "space_group": "I-43m", "share_of_atoms": 0.8, "formation_energy_eV_per_atom": -0.126, "structure_is_from": "the Materials Project"}, {"formula": "Au2Zn3", "space_group": "Cmcm", "share_of_atoms": 0.179, "formation_energy_eV_per_atom": -0.211, "structure_is_from": "Alexandria"}, {"formula": "AuZn3", "space_group": "Pm-3n", "share_of_atoms": 0.021, "formation_energy_eV_per_atom": -0.18, "structure_is_from": "the Materials Project"}], "energy_above_that_mixture_meV_per_atom": 63}, "structure": {"cell": {"a": 8.484, "c": 4.932}, "sites": [["Cu", "8f", 0.25, 0.25, 0.25], ["Au", "2a", 0, 0, 0], ["Zn", "8i", 0.3371, 0, 0], ["Zn", "8j", 0.2847, 0.5, 0]], "relaxed_in": "r²SCAN", "before_relaxation": {"source": "a calculated one from the Alexandria database", "space_group": "I4/mmm", "cell": {"a": 8.647, "c": 4.992}, "sites": [["Cu", "8f", 0.25, 0.25, 0.25], ["Au", "2a", 0, 0, 0], ["Zn", "8i", 0.3349, 0, 0], ["Zn", "8j", 0.284, 0.5, 0]]}}, "notes_on_the_results": {"notes": ["No lower state came from starting with parallel spins."]}, "run_times": {"relaxation_and_ground_state": ["The learned potential PET-MAD, first guess at the structure, which DFT may not use (13 atoms): 10 s on 4 vCPUs (AMD EPYC).", "r²SCAN single point, 5 runs (13 atoms): from 15 s (48 k-points, spin-polarised) to 33 s (500 k-points) on 4 vCPUs (Intel Xeon), summing to 1.9 min.", "r²SCAN relaxation, 2 runs (13 atoms, 5 steps): 8 s (256 k-points) and 15 s (500 k-points) on 16 vCPUs.", "r²SCAN single point with band energies (13 atoms, 256 k-points, bands at 140 k-points): 16 s on 16 vCPUs (Intel Xeon).", "r²SCAN single point with density of states (13 atoms, 6×6×6 k-mesh, 12×12×12 k-mesh for the density of states): 11 s on 16 vCPUs (Intel Xeon).", "r²SCAN+SOC single point with density of states (13 atoms, 6×6×6 k-mesh, 12×12×12 k-mesh for the density of states): 56 s on 16 vCPUs (Intel Xeon).", "Together these used 36 vCPU-minutes."]}}